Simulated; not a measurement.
{"film": "amorphous InGaZnO₄ (cooled at 3 K/ps)", "defect": "one H in an oxygen vacancy", "method": "Plane-wave PAW DFT in VASP 6.6.1, with the potentials In_d, Ga_d_GW, Zn, O and H, at 450 eV, in a periodic amorphous cell of about 72 metal atoms, made self-consistent at the one k-point (¼, ¼, ¼). Each run begins with a rough one in PBEsol, which in a charged cell gives a BRMIX warning, as it starts from neutral atoms. Every run is a single point at a structure that r²SCAN relaxed in our DFT code, in a cell that a learned potential had quenched. A defect's structure is a minimum from a search about one site. It needn't be the lowest there, nor its charge the stable one. The cell has one defect for about 100 O, and a uniform background cancels any charge. Its O are matched to the perfect film's by the least movement, which also names any vacant site, and a distance from the defect is from the nearest of that site and its H. r²SCAN and LAK are meta-GGAs, and HSE06 is a screened hybrid. A quadrupole coupling, as NMR sees it, is C_Q = eQV_zz/h, where V_zz is the largest principal value in size of the electric field gradient at the nucleus, with the atoms at rest and no spin. η is that tensor's asymmetry, from 0 to 1, and near 1 the sign of C_Q means little. Q is 2.85783 for ²H, −25.58 for ¹⁷O, 772 for ¹¹⁵In, 107 for ⁷¹Ga and 122 for ⁶⁷Zn, in mb (Pyykkö, Mol. Phys. 116, 1328, 2018), the last good to 8%. The cores are frozen, so their polarisation is left out. The atoms described are any H, any hydroxyl's O, the nearest metal to any H on metal and, where electrons are trapped, the nearby metal or pair of metals whose spheres gain most s electrons in r²SCAN. Beside an H, those must also match the metals that hold the electrons in our DFT code. If that leaves no O or no metal, the most changed one is added, which is that within 4 Å whose 1s level the defect moves most, up or down. In, Ga and Zn count as bonded to O within 2.65, 2.35 and 2.5 Å, and to H within 2.45, 2.2 and 2.25, and H to O within 1.3.", "film's_making": "The film is modelled by 8 cubic, periodic and stoichiometric cells of 168 atoms, with no surface and no hydrogen of their own. A learned potential cooled each from a melt, at 3 K/ps from 1,900 to 700 K, at no pressure. r²SCAN relaxed the cells to zero pressure, though a cube keeps a shear stress of about 1 GPa, and aged them: it put a vacancy (neutral, and +2) or a proton at each O, or a hydride beside each metal atom, relaxed, undid that and relaxed again, and kept any form that was over 0.04 eV lower with no O–O or metal–metal bond. A wider search can still find lower ones. A sputtered or ALD film isn't made so, and its structure may differ.", "known_errors": "Against PySCF's r²SCAN with all electrons in 11 small molecules, the gradients at In, Ga and Zn were on average 10 to 12% too small with the usual potentials, and 2 to 4% with semicore ones, which free the next s and p shells. With either they were about 4% too small at O, and 3% too large at H. In four cells of amorphous InGaZnO₄, semicore potentials raised In's by 10%, Ga's by 9% and Zn's by 4%. No value here is corrected for that. In five defects' cells with the usual potentials, a cutoff of 600 eV or four k-points moved an element's in r²SCAN by under 1% on average. No larger cell was tried, and no second code has repeated a film.", "lab_check": "Against seven measured couplings of Zn, Ga and O in crystalline oxides and hydroxides, r²SCAN's median miss was 20%, which misses our bar of 15%, LAK's 20% and HSE06's 18%. r²SCAN's were 20 to 26% too small at three Ga, 43% at the one Zn, and up to 17% too large at three O. With semicore potentials, which we tried afterwards, its median miss was 18%. We found none at In or H, or in a film.", "series": "Quadrupole couplings: single H atoms in oxygen vacancies in amorphous InGaZnO₄ (cooled at 3 K/ps)", "cell": {"name": "cell 2, site 92", "atoms_with_no_defect": "In24 Ga24 Zn24 O96", "side_Å": 12.95, "film's_density_g/cm³": 5.88}, "charge": "+1", "hydrogen_is": "H on metal", "metals_about_the_vacant_site_in_the_perfect_film": "In2Zn", "atoms_within_4_Å_of_the_defect_or_described_below,_by_their_numbers_in_this_cell,_xyz_in_Å": "the vacant site: -0.16 0.83 -0.26; H 167: 0.00 0.00 0.00; In 23: -0.14 -0.75 -1.66; In 0: -1.27 0.38 1.47; O 147: 0.58 1.88 -1.81; Zn 56: -0.27 2.91 -0.17; O 83: 0.00 2.34 1.71; O 142: -2.60 -0.68 0.15; O 115: 0.26 -0.22 2.78; O 86: 1.89 -0.97 -1.97; Ga 25: 2.28 2.27 -1.17; O 155: -0.95 -2.68 -0.89; O 87: -2.78 1.83 0.99; Ga 45: 2.94 -0.89 -0.49; O 107: 3.07 0.96 0.00; O 139: -1.87 3.59 -0.98; Zn 49: 1.41 -1.67 2.54; Zn 48: 1.35 1.39 2.80; O 109: 2.63 -1.95 0.93; O 72: 1.59 3.82 -0.27; Ga 28: -2.36 -2.51 0.31; Ga 44: -3.76 0.78 -0.26; O 96: -1.23 -0.81 -3.33; O 80: -2.08 -2.54 2.14; O 85: -3.68 0.56 -2.06", "nuclei": [{"nucleus": "²H of atom 167", "is": "an H on metal", "neighbours_(and_how_many_O_each_metal_has)": "In at 1.83 Å (3 O), In at 1.97 Å (5 O); nearest O at 2.67 and 2.69 Å", "C_Q_MHz": {"r²SCAN": 0.06, "LAK": 0.063, "HSE06": 0.062}, "η": {"r²SCAN": 0.24, "LAK": 0.23, "HSE06": 0.23}}, {"nucleus": "¹⁷O of atom 83", "is": "the most changed O within 4 Å", "neighbours_(and_how_many_O_each_metal_has)": "Zn at 1.97 Å (4 O), Zn at 1.98 Å (4 O), In at 2.22 Å (6 O), In at 2.35 Å (5 O)", "from_the_defect_Å": 2.48, "in_the_perfect_film": "Zn at 1.91 Å (4 O), Zn at 1.97 Å (4 O), In at 2.08 Å (5 O), In at 2.56 Å (6 O)", "moved_from_there_Å": 0.27, "in_the_perfect_film_in_r²SCAN": {"C_Q_MHz": 3.48, "η": 0.94}, "C_Q_MHz": {"r²SCAN": -4.22, "LAK": -4.01, "HSE06": -4.44}, "η": {"r²SCAN": 0.67, "LAK": 0.63, "HSE06": 0.69}}, {"nucleus": "¹¹⁵In of atom 23", "is": "the nearest metal to an H on metal", "neighbours": "O at 2.00, 2.06 and 2.23 Å; H at 1.83 Å; nearest metal Zn at 3.24 Å", "from_the_defect_Å": 1.83, "in_the_perfect_film": "O at 2.01, 2.03, 2.06 and 2.12 Å; nearest metal Ga at 3.32 Å", "moved_from_there_Å": 0.98, "in_the_perfect_film_in_r²SCAN": {"C_Q_MHz": -297, "η": 0.86}, "C_Q_MHz": {"r²SCAN": -346, "LAK": -341, "HSE06": -364}, "η": {"r²SCAN": 0.73, "LAK": 0.74, "HSE06": 0.74}}], "other_atoms_within_4_Å": {"columns": "the atom (and its neighbours), its distance from the defect in Å, C_Q in MHz in the perfect film in r²SCAN, the same here in r²SCAN, LAK and HSE06, and η here in r²SCAN", "rows": ["In 0 (5 O and 1 H, was 6 O) 1.97 316 -198 -196 -211 0.98", "O 147 (InGaZn, was In2Ga) 2.01 5.61 2.72 2.64 2.85 0.87", "Zn 56 (4 O) 2.08 -19.6 27.5 28.2 27.8 0.76", "O 142 (InGa2) 2.69 5.08 4.58 4.27 4.80 0.54", "O 115 (In2Zn2) 2.80 -2.40 -2.49 -2.36 -2.56 0.83", "O 86 (In2Ga) 2.90 4.29 5.09 4.64 5.40 0.28", "Ga 25 (4 O) 2.97 -12.2 -18.6 -18.6 -19.3 0.90", "O 155 (In2Ga, was InGaZn) 2.98 4.56 5.51 5.07 5.84 0.03", "O 87 (In3Ga) 3.07 -2.47 2.05 2.01 2.05 0.81", "Ga 45 (4 O) 3.12 -16.4 -20.7 -20.9 -21.8 0.26", "O 107 (Ga3) 3.21 6.29 6.17 5.80 6.38 0.44", "O 139 (In3Zn) 3.32 -2.74 -2.75 -2.66 -2.75 0.36", "Zn 49 (4 O) 3.35 -26.6 -22.9 -23.1 -24.0 0.79", "Zn 48 (4 O) 3.40 32.6 -26.0 -26.2 -27.3 0.77", "O 109 (GaZn3) 3.40 -3.18 -3.80 -3.58 -3.98 0.95", "O 72 (GaZn3) 3.46 3.22 3.66 3.54 3.70 0.19", "Ga 28 (4 O) 3.46 9.8 17.4 17.3 17.9 0.15", "Ga 44 (5 O, was 4 O) 3.60 19.1 18.7 18.8 19.3 0.84", "O 96 (In2Zn) 3.65 4.86 -4.94 -4.56 -5.26 0.98", "O 80 (Ga2Zn) 3.92 4.71 4.79 -4.50 4.99 0.96", "O 85 (InGaZn) 3.97 4.94 4.31 4.02 4.53 0.53"]}, "run_times": ["r²SCAN ground state, with core levels and field gradients, in VASP, 2 runs (168 atoms): 777 to 876 s each on 16 vCPUs (AMD EPYC, Intel Xeon).", "LAK ground state, with core levels and field gradients, in VASP (168 atoms): 903 s on 16 vCPUs (AMD EPYC).", "HSE06 ground state, with core levels and field gradients, in VASP (168 atoms): 2,885 s on 16 vCPUs (AMD EPYC)."]}